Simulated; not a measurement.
{"property": "core-level binding energies and their shifts (XPS)", "surface": "bare Ir(111)", "species": "WCl6 (tungsten hexachloride), adsorbed whole. Its W is bonded to 1 Ir of the surface; 4 of its Cl are each bonded to 1 Ir of the surface.", "structure_from": "r²SCAN+rVV10 in our DFT code relaxed it, after a search with a learned potential. It's the lowest structure found in which the adsorbate stays whole, but the search also met a lower product of a reaction. In that functional it lies at -3.13 eV from the clean slab and the free adsorbate.", "series": ["Core levels after adsorption of compounds of W on bare Ir(111), changing the ligands", "Core levels after adsorption of WCl6 on the close-packed faces of bare metals, changing the metal"], "slab": "The slab was cut from the bulk crystal, with 4 atomic layers. The lowest 2 are held at the bulk's places. Here its cell has 64 Ir, W and 6 Cl in all, on 1.02 nm², which makes 0.98 of the added species per nm².", "definition": "A binding energy is the energy that takes one electron out of that atom's core shell, with the other electrons relaxed and the nuclei held, as in the main line of an X-ray photoelectron spectrum (XPS). It counts from the Fermi level. For a shift from a gas, the clean face's work function is added. A shift is this line less the other, so that a positive one is a higher binding energy. Its initial-state part is the change in the depth of the shell's Kohn–Sham level without a hole, and its final-state part is the rest, which is negative where the hole is better screened. Satellites, multiplets and vibrations are left out.", "method": "Plane-wave PAW DFT in VASP 6.6.1, in r²SCAN, RPBE and PBEsol, all on that one structure, with a cutoff of 450 eV, real-space projectors, Gaussian smearing of 0.15 eV, a shifted 3×3 mesh, and the Coulomb kernel cut off across the vacuum. The PAW files are Ir, W_sv_GW and Cl_GW. Each energy is the difference of two self-consistent total energies, with and without the hole (ΔSCF). The hole is spherical and has no spin, and the rest of the core is frozen. The runs have no spin. The electron goes to the Fermi level. Our own classical correction, for a charge and its mirror image with the calculated dipole, takes out the repulsion of the hole's periodic images. Charges are Bader's, from critic2, and count the hole's own. They're only a rough guide to a shift, since a hole makes its atom's basin swell, and the border between two atoms of one element moves easily. So a species' gain of Bader electrons overstates what the hole draws from the slab, most of all where its atom is bonded to the surface. A bond here is a distance within about 0.4 Å of the sum of two covalent radii.", "scale": "The calculation gives only differences, so each functional is made to match one measured line of each element, which no shift depends on: W 4f7/2 at 31.4 eV from the Fermi level in tungsten (as given by the X-Ray Data Booklet); Cl 2p3/2 at 207.39 eV in HCl gas (as given by Beach, 1985); Ir 4f7/2 at 60.8 eV from the Fermi level in iridium (as given by the X-Ray Data Booklet).", "known_errors": "Our lab check was on faces of metals, clean and with atoms or small molecules. r²SCAN missed 19 measured shifts of the substrate's own top atoms by 0.07 eV on average, or 20% of their mean size (RPBE by 0.06 eV and PBEsol by 0.06 eV), and by 0.1 at most, and had the right sign in 15 of the 15 of 0.2 eV or more. It missed 34 binding energies by 0.20 eV on average, or 0.05% (RPBE by 0.26 eV and PBEsol by 0.27 eV), and by 0.7 at most. In a change of those from one species or surface to another it missed by 0.29 eV, or 23% of the changes' mean size. That met our own marks. It had no case like this one, with such a species on this sort of substrate, so these values' errors may be larger. A transition metal's own line in a compound is less sure: r²SCAN missed 6 measured shifts of Ti, Cr, Fe and Co between gases by 0.45 eV on average, or 18% (HSE06 by 0.30 eV). The scale of W is set in a metallic crystal, and carries over to other materials less well. On such scales r²SCAN's binding energies of gases were off from measurements by -0.1 to +0.1 eV for Sn, -1.2 to -0.3 eV for Ti, -1.1 to -0.3 eV for Cr, +0.3 to +0.4 eV for Fe and +0.2 to +0.9 eV for Co (at most 0.3%), and no other element was tested. A distance between such a line and another element's has that error too, and shifts between like compounds should be surer. On the molecules by which we chose the PAW files, r²SCAN's shifts differed on average from those of all-electron PySCF, whose whole core relaxes, by 0.07 eV for W (1%; 4 molecules; 0.03 eV in the final-state part alone) and 0.09 eV for Cl (3%; 7 molecules; 0.03 eV in the final-state part alone). No all-electron calculation has tested the frozen core of Ir. In tests on Al, Cu or Ru, a line moved by 0.02 eV on average and 0.07 at most with the holes twice as far apart, at the same coverage (6 holes, in PBEsol); by 0.01 eV on average and 0.02 at most with a finer k-mesh (6 holes, in PBEsol); by 0.04 eV on average and 0.14 at most with a cutoff of 600 eV and exact projectors (6 holes, in r²SCAN). At the top of a tall species the holes' distance moved one by 0.11 eV. No thicker slab of a metal was tested. No shift of a surface species from a free molecule was checked against measurements, and such a one also has the error of the face's vacuum level. The lines are for this coverage, and include the field of the species in the other cells. In three PBEsol tests outside metals, a quarter of the coverage moved a line by 0.14 to 0.37 eV, or 14 to 27% of the species' change to the vacuum level. A line also depends on its structure: bonds 0.02 Å shorter moved one molecule's Hf 4f by 0.22 eV.", "substrate": {"about": "Its own lines are of a hole in a supercell of 64 atoms of the bulk crystal, at the slab's calculated lattice. The scales' crystals have lattices of their own, so even a pure metal's line can differ a little from the one that sets its scale.", "binding_energy_eV": {"Ir 4f7/2": {"r²SCAN": 60.81, "RPBE": 60.81, "PBEsol": 60.81}}, "clean_face's_work_function_eV": {"r²SCAN": 5.56, "RPBE": 5.35, "PBEsol": 5.64}, "work_function_with_the_species_in_r²SCAN_eV": 5.93}, "lines": [{"line": "W 4f7/2", "atom": "W1", "which_is": "W in WCl6, bonded to 6 Cl, and to Ir of the surface", "atoms_like_it_with_itself": 1, "bond_lengths_ang": {"Cl": [2.31, 2.35, 2.54, 2.58, 2.58, 2.6], "surface Ir": [2.33]}, "height_over_the_clean_face's_outermost_heavy_atom_ang": 2.6, "binding_energy_eV": {"r²SCAN": 33.15, "RPBE": 33.01, "PBEsol": 32.97}, "shifts": [{"from": "free WCl6's W bonded to 6 Cl", "eV": {"r²SCAN": -4.46, "RPBE": -4.29, "PBEsol": -4.01}, "initial-state_part_in_r²SCAN_eV": -1.53, "final-state_part_in_r²SCAN_eV": -2.93}], "in_r²SCAN": {"bader_charge_without_and_with_the_hole_e": [2.03, 1.56], "species'_gain_of_bader_electrons_with_the_hole": 1.16, "correction_for_the_hole's_images_already_included_eV": 0.0}}, {"line": "Cl 2p3/2", "atom": "Cl2", "which_is": "Cl in WCl6, bonded to W, and to Ir of the surface", "atoms_like_it_with_itself": 4, "bond_lengths_ang": {"W": [2.6], "surface Ir": [2.35]}, "height_over_the_clean_face's_outermost_heavy_atom_ang": 2.4, "binding_energy_eV": {"r²SCAN": 198.12, "RPBE": 198.24, "PBEsol": 198.3}, "shifts": [{"from": "free WCl6's Cl bonded to W", "eV": {"r²SCAN": -2.0, "RPBE": -1.99, "PBEsol": -1.74}, "initial-state_part_in_r²SCAN_eV": 0.28, "final-state_part_in_r²SCAN_eV": -2.28}], "in_r²SCAN": {"bader_charge_without_and_with_the_hole_e": [-0.4, 0.03], "species'_gain_of_bader_electrons_with_the_hole": 0.73, "range_of_the_like_atoms'_initial-state_shifts_from_this_one_eV": [0.0, 0.06], "correction_for_the_hole's_images_already_included_eV": -0.01}}, {"line": "Cl 2p3/2", "atom": "Cl3", "which_is": "Cl in WCl6, bonded to W", "atoms_like_it_with_itself": 1, "bond_lengths_ang": {"W": [2.35]}, "height_over_the_clean_face's_outermost_heavy_atom_ang": 4.8, "doubt": "The hole draws much of an electron from the slab, although it lies over 4 Å above the surface. That state may be weak in a spectrum, whose main line would then lie higher.", "binding_energy_eV": {"r²SCAN": 197.36, "RPBE": 197.48, "PBEsol": 197.52}, "shifts": [{"from": "free WCl6's Cl bonded to W", "eV": {"r²SCAN": -2.77, "RPBE": -2.75, "PBEsol": -2.52}, "initial-state_part_in_r²SCAN_eV": -0.84, "final-state_part_in_r²SCAN_eV": -1.93}], "in_r²SCAN": {"bader_charge_without_and_with_the_hole_e": [-0.49, 0.03], "species'_gain_of_bader_electrons_with_the_hole": 0.92, "correction_for_the_hole's_images_already_included_eV": -0.08}}, {"line": "Cl 2p3/2", "atom": "Cl4", "which_is": "Cl in WCl6, bonded to W", "atoms_like_it_with_itself": 1, "bond_lengths_ang": {"W": [2.31]}, "height_over_the_clean_face's_outermost_heavy_atom_ang": 3.2, "binding_energy_eV": {"r²SCAN": 197.84, "RPBE": 197.94, "PBEsol": 197.97}, "shifts": [{"from": "free WCl6's Cl bonded to W", "eV": {"r²SCAN": -2.28, "RPBE": -2.29, "PBEsol": -2.07}, "initial-state_part_in_r²SCAN_eV": -0.3, "final-state_part_in_r²SCAN_eV": -1.98}], "in_r²SCAN": {"bader_charge_without_and_with_the_hole_e": [-0.45, 0.05], "species'_gain_of_bader_electrons_with_the_hole": 0.74, "correction_for_the_hole's_images_already_included_eV": -0.02}}, {"line": "Ir 4f7/2", "atom": "Ir5", "which_is": "surface Ir bonded to 9 Ir, and to W of the species", "atoms_like_it_with_itself": 1, "bond_lengths_ang": {"Ir": "2.73 to 2.88", "species W": [2.33]}, "height_over_the_clean_face's_outermost_heavy_atom_ang": 0.3, "binding_energy_eV": {"r²SCAN": 60.8, "RPBE": 60.76, "PBEsol": 60.74}, "shifts": [{"from": "the substrate's own line", "eV": {"r²SCAN": -0.01, "RPBE": -0.05, "PBEsol": -0.06}, "initial-state_part_in_r²SCAN_eV": -0.31, "final-state_part_in_r²SCAN_eV": 0.3}], "in_r²SCAN": {"bader_charge_without_and_with_the_hole_e": [-0.28, -0.41], "correction_for_the_hole's_images_already_included_eV": 0.0}}, {"line": "Ir 4f7/2", "atom": "Ir6", "which_is": "surface Ir bonded to 9 Ir, and to Cl of the species", "atoms_like_it_with_itself": 4, "bond_lengths_ang": {"Ir": "2.69 to 2.77", "species Cl": [2.42]}, "height_over_the_clean_face's_outermost_heavy_atom_ang": 0.1, "binding_energy_eV": {"r²SCAN": 60.61, "RPBE": 60.6, "PBEsol": 60.61}, "shifts": [{"from": "the substrate's own line", "eV": {"r²SCAN": -0.2, "RPBE": -0.21, "PBEsol": -0.19}, "initial-state_part_in_r²SCAN_eV": -0.26, "final-state_part_in_r²SCAN_eV": 0.06}], "in_r²SCAN": {"bader_charge_without_and_with_the_hole_e": [0.09, -0.07], "correction_for_the_hole's_images_already_included_eV": 0.0}}], "agreement_of_the_functionals": {"shifts_whose_sign_they_agree_on": 5, "shifts_whose_sign_they_disagree_on": 0, "other_shifts_within_0.1_eV_of_zero_in_one_or_more": 1, "their_mean_span": "0.21 eV, or 11% of the shifts' mean size"}, "clean_face's_top_atoms'_binding_energies_in_r²SCAN_eV": ["Ir bonded to 9 Ir, 0.0 Å deep: 60.34", "Ir bonded to 12 Ir, 2.2 Å deep: 60.96"], "structure": {"about": "In Å, with z along the outward normal. The atoms with lines are numbered, and the rest of the species and the slab's nearest atoms follow.", "cell_ang": [[10.844, 0.0, 0.0], [-5.422, 9.391, 0.0], [0.0, 0.0, 22.0]], "atoms": ["W1 0.00 0.00 0.00", "Cl2 1.10 2.35 -0.18", "Cl3 0.52 0.40 2.25", "Cl4 -1.92 -1.11 0.64", "Ir5 -0.21 -0.08 -2.31", "Ir6 -1.61 2.26 -2.51", "Cl -1.79 1.85 -0.13", "Cl 2.57 -0.17 -0.16", "Cl 0.71 -2.44 -0.12", "Ir 1.16 2.31 -2.53", "Ir 2.56 -0.10 -2.53", "Ir 1.13 -2.47 -2.51", "Ir -2.91 3.03 -4.74", "Ir -2.92 4.61 -2.58", "Ir -0.22 3.02 -4.70", "Ir -4.31 2.27 -2.59", "Ir -2.94 -0.11 -2.60", "Ir -1.55 0.69 -4.74", "Ir -1.60 -2.44 -2.59", "Ir -0.21 4.64 -2.59", "Ir 1.14 0.69 -4.71", "Ir -0.21 -1.63 -4.74", "Ir -5.65 4.59 -2.60", "Ir -1.54 6.93 -2.59"]}, "run_times": ["the ground state of a slab in VASP, in PBEsol and then RPBE and then r²SCAN (71 atoms): 1,856 s on 16 vCPUs (AMD EPYC).", "a core hole of a slab in VASP, in PBEsol and then RPBE and then r²SCAN, 6 runs (71 atoms): 2,232 to 5,860 s each on 16 vCPUs (AMD EPYC, Intel Xeon)."]}